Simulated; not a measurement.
{"formula": "Mg2TeSe", "space_group": "I-42d", "property": "band gap under pressure", "method": {"name": "r²SCAN+rVV10, from cells of slightly less and more volume with the shape and atoms relaxed, at 0 K", "program": "dft", "known_error": "In our tests of r²SCAN on nine mostly stiff crystals without moments, the gap's dE/d ln V was on average 1.0 eV from the measured one and its dE/dP 7 meV per GPa, though a soft crystal's error per GPa can be many times that."}, "notes": ["The slopes leave out spin–orbit coupling, which can change them.", "The remaining notes are on the crystal's structure and ground state.", "The gap in r²SCAN+rVV10 is typically 20 to 30% too narrow, by our tests.", "With spin–orbit coupling a gap in r²SCAN+rVV10 is usually too narrow, so it needn't be nearer the real one than the gap without."], "structure": {"cell": {"a": 6.189, "c": 12.314}, "sites": [["Mg", "8d", 0.2773, 0.25, 0.125], ["Te", "4a", 0, 0, 0], ["Se", "4b", 0, 0, 0.5]], "relaxed_in": "r²SCAN+rVV10", "starting_structure": "a calculated one from the Alexandria database"}, "values": {"gap_slope_with_pressure_meV_per_GPa": 104, "gap_slope_with_log_volume_eV": -4.62, "least_direct_gap_slope_with_log_volume_eV": -4.62, "hydrostatic_bulk_modulus_GPa": 44.4}, "ground_state": {"method": "r²SCAN+rVV10", "program": "dft", "energy_above_hull_meV_per_atom": 22, "band_gap_eV": 3.0, "band_gap_with_spin_orbit_eV": 2.83, "magnetic_order": "none"}, "notes_on_the_results": {"notes": ["With 2% less and more volume (steps of 0.02 in ln V), and the shape and atoms relaxed, the pressure changes by +0.92 and −0.85 GPa, which is a bulk modulus of 44.4 GPa. Each 1% of volume changes a by 0.34% and c by 0.33%.", "The r²SCAN+rVV10 gap changes by +93 meV when squeezed and by −92 meV when stretched, so dE/d ln V is −4.62 eV and dE/dP is 104.1 meV per GPa.", "The gap stays direct, so the least direct gap has nearly the same slope.", "The remaining notes are on the crystal's structure and ground state.", "An estimate puts this formula's other structure higher. It rests on a stored DFT result in the DFT code's r²SCAN, shifted by a fit to the scale of the DFT code's r²SCAN+rVV10. Only the shift depends on a structure that a learned potential relaxed."]}, "run_times": {"this_property": ["r²SCAN+rVV10 relaxation in a fixed cell, 5 runs (8 atoms, 144 k-points): from 6 s to 9 s (both of those: 1 step) on 16 vCPUs (AMD EPYC), summing to 38 s.", "r²SCAN+rVV10 single point with band energies, 3 runs (8 atoms, 36 k-points, bands at 31 k-points): 10 to 13 s each on 4 vCPUs (AMD EPYC), summing to 34 s.", "Together these used 12 vCPU-minutes."]}}